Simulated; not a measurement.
{"film": "amorphous In–Ga–Zn oxide (In:Ga:Zn = 1:1:4)", "defect": "an oxygen vacancy", "series": "Oxygen vacancies in amorphous In–Ga–Zn oxide (In:Ga:Zn = 1:1:4), from site to site", "method": "Plane-wave PAW DFT in our DFT code, at the one k-point (¼, ¼, ¼) and at the film's own fixed lattice. r²SCAN found the structures, with the middle of a smooth cutoff at 330 eV in the searches and then at 540 eV. HSE06, DD-PBE0 and HISS are single points at those structures, at 510 eV. DD-PBE0 has 1/ε∞ = 0.272 of exact exchange, by the film's calculated ε∞, and HISS is a double range-separated hybrid. An even number of electrons was relaxed without spin, and then tested for a lower magnetic state in r²SCAN, but in the hybrids only at saddles with a narrow gap. \"HSE06, relaxed\" is no single point, but has each structure converged again in HSE06. At each charge DFT relaxed starting structures about the site, and for a full shell that stayed there a learned potential proposed more. The lowest form at the site was taken, which needn't be the lowest in the cell. Where hops were searched, it then settled, step by step, into any lower minimum that it reaches with its electrons kept, either over less than 0.2 eV or, if that minimum is no hop away, by a way no higher than its lowest hop. Values are for the settled form unless they say otherwise. A vacancy lies at that O site of the perfect film which is left over when all O are matched to those by the least movement, so it can move while trapped electrons stay on some of the same metals. An ionised one often settles at another site, and its main level then includes that move. Annealing, which wasn't done, would let an ionised one find lower sites and the glass close up further about it, and so raise its levels. A formation energy has the Fermi level at the conduction edge, counts O from ½O₂ and H from ½H₂ at rest, and has Kumagai and Oba's correction for a charge's images. A level (q/q′) is the Fermi level at which those charges tie. Levels are counted from the same method's conduction edge in the perfect cell, with its atoms at rest, so a negative one is in the gap and a positive one in the band. That edge is at Γ, from a 2×2×2 mesh. Electrons that spread over more than a quarter of the atoms are the band's, and give no value. Atoms' shares and charges, lengths and harmonic wavenumbers are r²SCAN's. A free energy adds the ideal gas and three modes for each atom that comes or goes, and no other change in the film's vibrations or edges. To see whether the glass itself had relaxed, each full shell's form was undone, with any missing O put back in the best of up to 25 holes. A form one hop away wasn't, and may include such a gain. It's the end of one of the lowest few hops, and others may end lower. In, Ga and Zn count as bonded to O within 2.65, 2.35 and 2.5 Å, and to H within 2.45, 2.2 and 2.25. A bond to O is broken or made if it passes that by 0.15 Å on both sides. Coordinates are in Å from the O, the vacant site, the H or the middle of two H.", "film's_making": "The film is modelled by 6 cubic, periodic and stoichiometric cells of 156 atoms, with no surface and no hydrogen of their own. A learned potential cooled each from a melt, at 10 K/ps from 1,900 to 700 K, at no pressure. 2 more of this film's cells were dropped for beginning to crystallise. r²SCAN relaxed the cells to zero pressure, though a cube keeps a shear stress of about 1 GPa, and aged them: it put a vacancy (neutral, and +2) or a proton at each O, or a hydride beside each metal atom, relaxed, undid that and relaxed again, and kept any form that was over 0.04 eV lower with no O–O or metal–metal bond. A wider search can still find lower ones. A sputtered or ALD film isn't made so, and its structure may differ.", "known_errors": "At 34 sites r²SCAN's search was repeated with twice the effort and another seed. Of their 60 forms, 49 kept their energy within 0.05 eV. Seven came out lower, by up to 0.4 eV (about 30% of r²SCAN's gap), and four higher, by up to 0.75. Forms in five compositions were relaxed again in cells eight times as large, in r²SCAN at the lower cutoff and with no new search. Some bare vacancies then gave their electrons to the band, and fell by 0.4 to 1.5 eV (30% of r²SCAN's gap or more), so the small cell can hold forms that a film wouldn't. They were all three neutral ones whose filled level lay within 0.3 eV of the conduction edge, three of 13 from there to 0.7, and seven of nine at +1 within 0.6, but none of 13 deeper forms. With electrons kept at the defect, 39 levels moved by 0.05 eV (root mean square; 4% of that gap), and 81 formation energies by 0.06, but 20 others, in which more than five atoms move over 0.5 Å, by 0.18 (15%). At the same structures, 16 r²SCAN levels differed in VASP by 0.04 eV, and 40 formation energies by 0.07 (root mean squares; 3 and 5% of the gap). From each method's conduction edge, 29 levels lay on average 0.57 eV higher in r²SCAN than in the RPA with G₀W₀'s edge, and 0.40 higher in HSE06 (19 and 14% of G₀W₀'s gap). DD-PBE0's and HISS's differed from the RPA's by 2 and 5% of it (root mean squares), though their gaps are 17% wider. Where the ionised vacancy barely stays at its site, how far it settles depends on the search. ", "lab_check": "We found no measured thermodynamic level or formation energy of this defect in an amorphous film, so those and their trends with composition are unchecked. In crystalline ZnO, each method makes the vacancy deep, with no stable +1 charge, as is observed. Its filled level's depth there was 32% (1.0 eV) less than its absorption peak's energy in HSE06, which misses our bar of 0.8 eV, and 9 to 11% less in DD-PBE0 and HISS. With no bar set, 53 neutral vacancies' filled levels in amorphous InGaZnO₄ were compared with the mean optical depths of states in two sorts of transistor, which were put down to vacancies only by comparison with DFT. On average HSE06's were 17 and 31% too shallow, DD-PBE0's 36 and 13% too deep, and HISS's within 15%. HSE06's gap of amorphous InGaZnO₄ is 21% under measured ones, and DD-PBE0's and HISS's are 8 to 9% over.", "cell": {"atoms": "In12 Ga12 Zn48 O84", "side_Å": 12.51, "film's_density_g/cm³": 5.7}, "site": "cell 6, site 118 (In2Zn2), an O that was chosen at random, apart from its cell's others", "that_O_in_the_perfect_film": {"its_metals_(and_how_many_O_each_has)": "Zn at 1.97 Å (4 O), Zn at 1.97 Å (5 O), In at 2.08 Å (5 O), In at 2.48 Å (6 O)", "Bader_charge_e": -1.29, "electron's_potential_energy_over_the_mean_at_O_eV": 0.34, "atoms_within_3.5_Å_xyz": "O 0.00 0.00 0.00; Zn -0.39 0.31 1.91; Zn -1.90 -0.05 -0.54; In 1.05 1.37 -1.16; In 1.56 -1.89 -0.36; O -1.62 -1.34 1.56; O 2.04 -0.54 -1.90; O 2.72 1.45 0.17; O -1.52 1.93 1.88; O -0.24 -2.99 -0.85; Ga -0.80 -2.87 0.94; O -1.91 -1.09 -2.22; Zn 2.73 0.23 1.77; O 0.92 -2.70 1.58; O -0.23 3.14 -1.00; O 1.20 0.81 3.01; O -2.49 1.48 -1.79"}, "cell's_gap_eV": {"r²SCAN": 1.17, "HSE06": 2.35, "DD-PBE0": 3.26, "HISS": 3.24, "HSE06, relaxed": 2.42}, "calculated_static_permittivity_in_the_correction": 12.2, "charges": [{"charge": "+2", "starting_structures": "30, of which 6 went to another place or bonding", "has_settled_at_another_O_site": {"its_metals_(and_how_many_O_each_has)": "Ga at 1.84 Å (4 O), Zn at 1.90 Å (4 O), Zn at 2.09 Å (4 O), Zn at 2.48 Å (5 O)", "Bader_charge_e": -1.28, "electron's_potential_energy_over_the_mean_at_O_eV": 0.11}, "from_the_chosen_site_Å": 2.62, "film's_change": {"furthest_move": "O by 1.69 Å", "move_over_0.5_Å": "11 O, 3 Zn, 3 Ga and 2 In", "bonds_broken": "1 In–O, 4 Ga–O and 5 Zn–O", "bonds_made": "4 In–O, 1 Ga–O and 4 Zn–O"}, "atoms_within_3.5_Å_xyz": "Ga 1.04 -0.84 -0.81; O -0.25 -1.61 0.14; O 0.93 0.99 -0.97; Zn -1.00 -0.60 1.63; O -2.06 0.98 1.18; Zn -0.46 1.54 -2.15; Zn 1.63 2.17 0.37; O 2.69 -1.08 -0.04; O -2.36 0.75 -1.97; Ga -1.75 -2.70 -0.14; Ga -3.15 1.11 -0.30; O 1.60 -1.56 -2.51; O 0.11 3.39 0.37; O -0.58 -0.29 3.41", "formation_energy_eV": {"r²SCAN": 2.11, "HSE06": 2.33, "DD-PBE0": 3.09, "HISS": 3.07, "HSE06, relaxed": 2.38}, "of_which_the_images'_correction_in_r²SCAN_eV": 0.16, "formation_energy_at_the_chosen_site,_before_it_settles_eV": {"r²SCAN": 2.92, "HSE06": 3.19, "DD-PBE0": 3.99, "HISS": 4.12, "HSE06, relaxed": 3.23}}, {"charge": "+1", "starting_structures": "4, of which 2 gave electrons to the conduction band", "trapped_electrons": {"of_the_highest_filled_level": "In with 4 O has 20% (and gains 0.40 e), Zn with 3 O has 12% (and gains 0.17 e), Zn with 4 O has 6% (and gains 0.10 e)", "closest_of_those_metals": "Zn–Zn at 2.95 Å, against 2.89 in the perfect film"}, "film's_change": {"furthest_move": "Ga by 0.91 Å", "move_over_0.5_Å": "1 Ga, 1 Zn, 1 In and 1 O", "bonds_broken": "1 Ga–O and 1 Zn–O", "bonds_made": "1 Ga–O and 1 Zn–O"}, "trapped_electrons'_Kohn–Sham_level_eV": {"r²SCAN": -0.63, "HSE06": -1.25, "DD-PBE0": -2.08, "HISS": -1.81, "HSE06, relaxed": -1.24}, "formation_energy_eV": {"r²SCAN": 3.46, "HSE06": 3.48, "DD-PBE0": 3.91, "HISS": 4.11, "HSE06, relaxed": 3.5}, "of_which_the_images'_correction_in_r²SCAN_eV": 0.15}, {"charge": "0", "starting_structures": "39, of which 8 gave electrons to the conduction band", "trapped_electrons": {"of_the_highest_filled_level": "In with 4 O has 17% (and gains 0.63 e), Zn with 3 O has 14% (and gains 0.35 e), Zn with 4 O has 7% (and gains 0.16 e)", "closest_of_those_metals": "In–Zn at 2.72 Å, against 3.55 in the perfect film"}, "film's_change": {"furthest_move": "Ga by 0.87 Å", "move_over_0.5_Å": "1 Ga, 1 Zn and 2 In", "bonds_broken": "1 Ga–O and 1 Zn–O", "bonds_made": "1 Ga–O and 1 Zn–O"}, "atoms_within_3.5_Å_xyz": "In 0.60 1.11 -0.84; Zn -0.37 0.52 1.63; Zn -2.14 0.03 -0.38; O -1.60 -1.23 1.33; O 1.84 -0.71 -1.54; O -1.85 -1.07 -1.99; O 2.58 1.48 0.12; Ga -0.78 -2.82 0.84; In 2.03 -2.29 -0.16; O -0.05 -3.03 -0.90; O -1.63 1.99 1.89; O 1.14 0.82 2.91; Zn 2.74 0.38 1.70; O 0.90 -2.70 1.58; O 0.45 1.32 -2.97; O -0.33 3.19 -0.99; O -2.55 1.48 -1.76", "trapped_electrons'_Kohn–Sham_level_eV": {"r²SCAN": -0.57, "HSE06": -1.21, "DD-PBE0": -2.03, "HISS": -1.72, "HSE06, relaxed": -1.26}, "formation_energy_eV": {"r²SCAN": 3.16, "HSE06": 2.86, "DD-PBE0": 2.89, "HISS": 3.13, "HSE06, relaxed": 2.86}}], "level_(+2/0)_from_the_conduction_edge_eV": {"r²SCAN": 0.53, "HSE06": 0.27, "DD-PBE0": -0.1, "HISS": 0.03, "HSE06, relaxed": 0.24}, "stable_charge_at_the_conduction_edge,_before_any_hop": {"r²SCAN": "+2", "HSE06": "+2", "DD-PBE0": "0", "HISS": "+2", "HSE06, relaxed": "+2"}, "those_methods_agree_on_it": false, "levels_with_every_charge_at_the_chosen_site_eV": {"(+2/0)": {"r²SCAN": 0.12, "HSE06": -0.16, "DD-PBE0": -0.55, "HISS": -0.49, "HSE06, relaxed": -0.19}, "(+2/+1)": {"r²SCAN": 0.54, "HSE06": 0.29, "DD-PBE0": -0.08, "HISS": 0.0, "HSE06, relaxed": 0.27}, "(+1/0)": {"r²SCAN": -0.3, "HSE06": -0.62, "DD-PBE0": -1.01, "HISS": -0.98, "HSE06, relaxed": -0.64}}, "correlation_energy_U_there,_the_second_electron's_level_less_the_first's_eV": {"r²SCAN": -0.84, "HSE06": -0.91, "DD-PBE0": -0.93, "HISS": -0.98, "HSE06, relaxed": -0.91}, "repeats": [{"method": "r²SCAN in VASP 6.6.1, with its usual PAW potentials (In_d, Ga_d, Zn, O and H), at 600 eV and at the same k-point and structures. Where a filled level lies within 0.5 eV of the conduction edge, the lower of a singlet and a triplet is taken. A charged cell's PBEsol start warns of BRMIX, as it begins from neutral atoms. The gases, the alignment, the gap and the edge are VASP's own, the last two from a run at Γ alone.", "cell's_gap_eV": 1.13, "formation_energy_by_charge_eV": {"+2": 2.31, "0": 3.23}, "level_(+2/0)_from_the_conduction_edge_eV": 0.46}], "notes": ["At charge +2, it settled further once its search was pooled with another in this cell.", "At charge +2, the film doesn't go back once the defect is undone, but in r²SCAN stays 0.15 eV over where it began."], "note_on_the_runs": "A run of rough relaxations has up to four, with the time of all and the steps of the longest.", "run_times": ["rough r²SCAN relaxations of a search, in our DFT code, 36 runs (155 to 156 atoms): 69 to 863 s each on 8 vCPUs (AMD EPYC, Intel Xeon).", "relaxations with a learned potential, and not DFT, 2 runs (155 atoms): 5 to 7 s each on one shared H100.", "rough r²SCAN relaxations of a search, in our DFT code, 9 runs (155 to 156 atoms): 109 to 1,250 s each on 4 vCPUs (AMD EPYC, AMD EPYC 9755, Intel Xeon).", "r²SCAN relaxation and single point, in our DFT code, 5 runs (155 to 156 atoms): 141 to 474 s each on 8 vCPUs (AMD EPYC, Intel Xeon).", "single points in HSE06, DD-PBE0, HISS, with the search for lower states, in our DFT code (155 atoms): 43 s on one H100.", "HSE06 relaxation and single point, in our DFT code (155 atoms): 23 s on one H100.", "single points in HSE06, DD-PBE0, HISS, with the search for lower states, in our DFT code, 4 runs (155 to 156 atoms): 34 to 119 s each on one H200.", "HSE06 relaxation and single point, in our DFT code, 4 runs (155 to 156 atoms): 18 to 50 s each on one H200.", "the molecule O₂ in each method, in our DFT code (2 atoms): 50 s on one H200.", "r²SCAN force constants by finite differences, in our DFT code (156 atoms): 232 s on 8 vCPUs (AMD EPYC).", "r²SCAN relaxation and single point, in our DFT code (156 atoms): 14 s on one H200.", "single points in r²SCAN, HSE06, DD-PBE0, HISS, with the search for lower states, in our DFT code (156 atoms): 92 s on one H200.", "single points in HSE06, with the search for lower states, in our DFT code (156 atoms): 33 s on one H200."]}